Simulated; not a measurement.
{"reaction": "SeMeI → SeMe + I", "what": "Loss of I from iodo(methyl)selenium as a radical, in the gas", "ligands": {"Me": "methyl"}, "about": "Each species is calculated as one uncharged molecule in vacuum, in its lowest form found, whatever its form in a real solid, liquid or vapour. Molecules are chosen to fill series, and some have never been made.", "series": ["Loss of I from MMeI as a radical, in the gas", "Loss of X from SeMeX as a radical, in the gas", "Loss of I from SeIZ as a radical, in the gas"], "method": {"program": "The DFT code, in Gaussian basis sets, with all electrons and scalar relativity (X2C).", "structures": "Shapes, conformers and spins were searched with the learned potential OrbMol-v2. The lowest few of each spin were then relaxed in PBE0-D3(BJ), which also gave the harmonic vibrations. That used x2c-TZVPPall on C and H, and the energies' basis on other atoms.", "energies": "Single points on those structures, each with a search for lower electronic states, in x2c-TZVPPall (quadruple zeta from K on) with added diffuse functions, and with no counterpoise correction. Open shells are unrestricted, and so is a singlet where that lowers it. Each species has the spin that is lowest in ωB97M-V, which is the main method. ωB97M(2) is a double hybrid.", "CCSD(T)": "On restricted Hartree–Fock orbitals, in x2c-TZVPPall, plus MP2's change on going to x2c-QZVPPall with added diffuse functions. Hf to Hg instead have cc-pwCVTZ-PP and cc-pwCVQZ-PP, with core potentials. The valence is correlated, with any shells just under it, and the rest is frozen. It isn't extrapolated to a complete basis.", "thermal_terms": "An ideal gas at 1 bar, of rigid rotors with PBE0-D3(BJ)'s unscaled harmonic vibrations. The entropy of modes under about 100 cm⁻¹ is damped by Grimme's formula. Only one conformer counts, so entropies and free energies of floppy molecules are rough. All the methods share these terms, and the spin–orbit shift.", "charges_and_bond_orders": "Intrinsic charges and spin populations come from the DFT code's own form of intrinsic atomic orbitals, and bond orders are Wiberg–Mayer indices in similar orbitals.", "spin_orbit_coupling": "Its shift is that of self-consistent two-component PBE0, in a triple-zeta basis with spin–orbit core potentials on heavy atoms. A light degenerate radical has its first-order lowering instead, and a free F, Cl or Br atom has its hydride's shift plus that lowering (an atom's from the DFT code's built-in PBE atom)."}, "check_against_measurements": "On 36 measured main-group bond enthalpies (nearly all to H, halogens or alkyls, and none of them to Ga or In), ωB97M-V is off by a mean of 10 kJ/mol (3.1%), and passes the marks that were set beforehand. Its changes between like molecules are 18% off, and 40 of the 40 clear ones have the right sign. The other methods' mean errors are PBE0-D3(BJ) 4.7% on 39, r²SCAN-D4 5.4% on 39, ωB97M(2) 3.3%, CCSD(T) 3.3% on 38. Cases that the two ωB97M functionals were probably fitted to don't count for those.", "check_of_the_search": "Of 139 random reactions that were searched again, with 2.5 times the effort and other random starts, 0 of 263 species and 2 of 32 saddles came out over 4 kJ/mol lower. The largest fall in a barrier was 41 kJ/mol (13%). The reaction enthalpies moved by a mean of 0.1 kJ/mol (0.04%). That leaves out 1 whose repeat hadn't ended.", "doubts": ["SeMe has a degenerate ground state, whose spin–orbit lowering (about 10 kJ/mol to first order) is treated only roughly, and may be missed in part or wholly. Every method shares that error."], "products_less_reactants": {"enthalpy_at_298_K_kJ_per_mol": {"ωB97M-V": 158.3, "PBE0-D3(BJ)": 177.0, "r²SCAN-D4": 172.1, "ωB97M(2)": 173.5, "CCSD(T)": 170.5}, "agreement": "The 5 values agree on its sign. They span 19 kJ/mol, or 12% of ωB97M-V's.", "its_parts_kJ_per_mol": {"ωB97M-V electronic energy": 203.9, "spin–orbit shift": -40.6, "PBE0-D3(BJ) zero-point energy": -7.2, "heating to 298 K": 2.2}, "PBE0-D3(BJ)_entropy_at_298_K_J_per_mol_K": 113, "ωB97M-V_Gibbs_energy_at_1_bar_kJ_per_mol": {"298 K": 125, "500 K": 101, "700 K": 78}, "D3(BJ)_dispersion's_part_of_PBE0's_value_kJ_per_mol": 7.3}, "the_broken_bond_in_PBE0-D3(BJ)": {"ligand": "I", "distances_Å": {"Se–I": 2.504}, "bond_order": 0.99, "relaxed_force_constant_N_per_m": 192, "ligand's_intrinsic_charge_e": -0.05, "ligand's_Bader_charge_e": -0.07, "electronic_energy_to_part_the_unrelaxed_fragments_kJ_per_mol": 222, "their_relaxation_afterwards_kJ_per_mol": {"the rest": 0, "the ligand": 0}}, "ceilings_on_the_rate": {"method": "A rough ceiling, as no path was searched: the equilibrium constant, times the rate at which the two products would rejoin if every collision of hard spheres 5 Å across did so, and at most kT/h. A barrier to rejoining, a change of spin or the need to line up makes the real rate lower, perhaps by powers of ten. It's the forward rate alone, in the high-pressure limit, so a small molecule at a reactor's pressure can be far slower, and a surface far faster. The rates aren't checked against measurements, and an error of 10 kJ/mol changes one 8-fold at 300 °C. The methods share their entropies, whose error can be tenfold too, and isn't in the spread.", "200 °C": {"log10_of_the_rate_per_s": {"ωB97M-V": -1.8, "PBE0-D3(BJ)": -3.9, "r²SCAN-D4": -3.3, "ωB97M(2)": -3.5, "CCSD(T)": -3.2}, "spread_across_methods_in_powers_of_ten": 2.1, "in_ωB97M-V": {"set_by": "the products' parting", "ΔH_kJ_per_mol": 158, "log10_of_the_prefactor_of_exp(−ΔH/RT)_per_s": 15.7}}, "300 °C": {"log10_of_the_rate_per_s": {"ωB97M-V": 1.2, "PBE0-D3(BJ)": -0.5, "r²SCAN-D4": -0.1, "ωB97M(2)": -0.2, "CCSD(T)": 0.1}, "spread_across_methods_in_powers_of_ten": 1.7, "in_ωB97M-V": {"set_by": "the products' parting", "ΔH_kJ_per_mol": 159, "log10_of_the_prefactor_of_exp(−ΔH/RT)_per_s": 15.7}}, "400 °C": {"log10_of_the_rate_per_s": {"ωB97M-V": 3.3, "PBE0-D3(BJ)": 1.9, "r²SCAN-D4": 2.3, "ωB97M(2)": 2.1, "CCSD(T)": 2.4}, "spread_across_methods_in_powers_of_ten": 1.5, "in_ωB97M-V": {"set_by": "the products' parting", "ΔH_kJ_per_mol": 159, "log10_of_the_prefactor_of_exp(−ΔH/RT)_per_s": 15.6}}}, "species": [{"species": "SeMeI", "name": "iodo(methyl)selenium", "formula": "CH3ISe", "spin": "singlet", "starts_relaxed": {"by the learned potential": 24, "by DFT, until clearly higher": 3}, "in_PBE0-D3(BJ)": {"bonds_to_the_centre": [{"ligand": "Me", "count": 1, "distances_Å": {"Se–C": 1.941}, "bond_order": 1.02, "relaxed_force_constant_N_per_m": 254, "ligand's_intrinsic_charge_e": -0.04}, {"ligand": "I", "count": 1, "distances_Å": {"Se–I": 2.504}, "bond_order": 0.99, "relaxed_force_constant_N_per_m": 192, "ligand's_intrinsic_charge_e": -0.05}], "angles_degrees": {"C–Se–I": [99]}, "centre's_charge_e": {"intrinsic": 0.09, "Bader": 0.11}, "dipole_moment_D": 1.82, "highest_filled_level_eV": -6.36, "orbital_gap_eV": 3.93, "zero_point_energy_kJ_per_mol": 99.6, "entropy_at_298_K_J_per_mol_K": 321, "strongest_harmonic_infrared_bands_[cm⁻¹,km/mol]": [[908, 11], [1300, 3], [1440, 8], [1467, 12], [3065, 7]], "atoms_Å": "Se 0.000 0.000 0.000; C -0.110 -0.059 -1.937; H -1.145 0.030 -2.257; H 0.506 0.723 -2.373; H 0.282 -1.039 -2.213; I -0.941 2.293 0.358"}}, {"species": "SeMe", "name": "methylselenium", "formula": "CH3Se", "spin": "doublet", "⟨S²⟩_in_ωB97M-V": 0.753, "starts_relaxed": {"by the learned potential": 16, "by DFT, until clearly higher": 3}, "in_PBE0-D3(BJ)": {"bonds_to_the_centre": [{"ligand": "Me", "count": 1, "distances_Å": {"Se–C": 1.932}, "bond_order": 1.06, "relaxed_force_constant_N_per_m": 264, "ligand's_intrinsic_charge_e": -0.04}], "centre's_charge_e": {"intrinsic": 0.04, "Bader": 0.06}, "centre's_intrinsic_spin_population": 0.99, "dipole_moment_D": 1.49, "highest_filled_level_eV": -6.3, "orbital_gap_eV": 2.54, "zero_point_energy_kJ_per_mol": 92.3, "entropy_at_298_K_J_per_mol_K": 254, "strongest_harmonic_infrared_bands_[cm⁻¹,km/mol]": [[520, 29], [1366, 6], [1459, 12], [3056, 5], [3144, 7]], "atoms_Å": "Se 0.000 0.000 0.000; C -0.362 -0.458 -1.841; H -1.317 -0.046 -2.160; H 0.434 0.002 -2.432; H -0.327 -1.535 -1.984"}}, {"species": "I", "name": "iodine atom", "formula": "I", "smiles": "[I]", "spin": "doublet", "⟨S²⟩_in_ωB97M-V": 0.753}], "run_times": ["search over shapes, conformers and spins, with the learned potential OrbMol-v2, 2 runs (5 to 6 atoms): 17 to 27 s each on 4 vCPUs (AMD EPYC).", "PBE0-D3(BJ) relaxations and vibrations, in the DFT code, 3 runs (1 to 6 atoms): 6 to 238 s each on 4 vCPUs (AMD EPYC).", "single points in four functionals, with PBE0's charges and bond orders, in the DFT code, 3 runs (1 to 6 atoms): 7 to 117 s each on 4 vCPUs (AMD EPYC).", "PBE0 single points without and with spin–orbit coupling, in the DFT code, 3 runs (1 to 6 atoms): 4 to 25 s each on 4 vCPUs (AMD EPYC).", "CCSD(T) in a triple-zeta basis, and MP2 in a quadruple-zeta one, in the DFT code (6 atoms): 25 s on 8 vCPUs (AMD EPYC).", "CCSD(T) in a triple-zeta basis, and MP2 in a quadruple-zeta one, in the DFT code, 2 runs (1 to 5 atoms): 5 to 53 s each on 4 vCPUs (AMD EPYC).", "PBE0-D3(BJ) single points of the two unrelaxed fragments, in the DFT code (5 atoms): 11 s on 4 vCPUs (AMD EPYC)."]}